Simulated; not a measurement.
{"material": "amorphous SiO₂/largely crystalline HfO₂ with an oxide layer of 75% Ba and 25% Ag", "family": "dipole layers between amorphous silica and largely crystalline hafnia", "design": {"dopant": "Ba", "codopant": "Ag", "share": 25}, "added_cations_1e14_per_cm2": {"Ag": 1.81, "Ba": 5.44}, "method": "Learned potentials made this structure. NEP89 quenched the two films, and PET-MAD relaxed them, and then, with every mass set to 25 u, melted the middle of the stack at 5000 K, held it at 3200 K for 4.5 ps, cooled it to 1400 K in 9 ps and then to 100 K, and relaxed it. r²SCAN at 500 eV (PAW, Γ point, dipole correction) then relaxed it for up to 12 steps, towards 0.12 eV/Å. Atoms tagged 0 stayed where the potentials put them, and those tagged 2 moved as one body. The undoped stacks' and crystalline oxides' values were calculated beforehand in the DFT code, with the same PAW files. A threshold shift is the vacuum step of a blank, which is the same stack with a layer of HfO₂, less this stack's.", "check_against_measurements": "This method missed its check: for six elements, differences between mean shifts were 0.32 V off, where 0.25 was allowed and predicting no change gives 0.44. That supports a large change's direction, and not its size. The other quantities are unchecked. No measured shift was compared for Ag. No measured shift was compared for Ba.", "limits": "There is no silicon channel, gate metal or fixed charge, and the layer was put at the interface by hand. The potentials have no explicit long-range electrostatics. PET-MAD's energies favour large dipoles more than r²SCAN's do, so it probably exaggerates differences between layers. The slab's free faces can set its gap. The melt's height is fixed by an assumed volume for each oxide, which the added thickness mostly repeats.", "note": "This is one small glass. Its step scatters from glass to glass by 0.6 to 1.2 V, depending on the layer, so only the mean of many is a prediction. A state's shares are as the DFT code divides it among the atoms, and another division would give other shares.", "zero_of_the_shifts": "The blank only adds HfO₂ to HfO₂, which should shift nothing, yet its vacuum step lies 0.26 ± 0.05 V from that of the stack with no layer, for an unknown cause. So the zero of these shifts is unsure by about that much, and those from the blank were mostly more negative than the measured ones.", "threshold_shift_of_all_cells_V": {"mean": -1.365, "standard_error": 0.095, "cells": 126, "mean_from_the_stack_with_no_layer": -1.102}, "r2SCAN": {"vacuum_step_hafnia_less_silica_eV": -0.349, "slab_gap_eV": 2.828, "highest_filled_state_shares": {"O": 0.95, "Si": 0.0, "Hf": 0.05, "Ba": 0.0, "Ag": 0.0}, "lowest_empty_state_shares": {"O": 0.41, "Si": 0.01, "Hf": 0.36, "Ba": 0.05, "Ag": 0.16}, "threshold_shift_V": -1.441, "largest_force_left_eV_per_angstrom": 0.107, "dopants": {"Ag": {"effective_coordination_number": 2.3, "oxygen_bond_angstrom": 2.254, "share_of_its_oxygens_on_Si": 1.0, "share_of_its_oxygens_on_Hf": 0.0}, "Ba": {"effective_coordination_number": 6.42, "oxygen_bond_angstrom": 2.758, "share_of_its_oxygens_on_Si": 0.41, "share_of_its_oxygens_on_Hf": 0.69}}, "Si_O_Si_bridges": 43, "oxygens_on_one_Si": 10, "O_O_bonds": 0}, "structure_from_the_learned_potentials": {"cell_angstrom": [10.5, 10.5, 30.0], "elements": "O O Si O Si O Si O O O O Si O Si O O Si O O O O O O Si O O O O Si O O O Si Si Si O O Si O O Si O Si O O Si Si O O Si O Si Si O Si Si O O O O O O O O O O O Si O O Si Si Hf O O Hf O Hf Hf O O O O O O Hf O Hf O O O O O Hf Hf O Hf Hf O O Hf Hf O O Hf Hf Hf O O Hf O Hf O O O O O O Hf Hf O O O Hf O Hf O O O O O O O O O O O O Hf O O O Hf Hf Ba Ba O Ag Ba Ba O O O Ag Ba O Ba O O", "tags": "111000110001001010101111110011110111101001001100010100001011100110110101222222112212222211212222122111211211212111222212121211211121111121121121111111111111111", "positions_angstrom": [[6.462, 0.918, 11.959], [3.349, 5.572, 10.18], [10.296, 7.438, 15.672], [10.055, 2.446, 9.282], [4.059, 4.326, 6.332], [10.076, 6.903, 8.124], [2.324, 6.48, 11.051], [8.77, 1.978, 12.798], [9.13, 8.247, 6.245], [6.52, 6.773, 8.087], [8.006, 0.011, 6.177], [4.276, 8.729, 10.882], [5.602, 4.932, 6.266], [1.937, 6.441, 6.024], [1.3, 7.26, 10.057], [5.473, 0.71, 6.914], [6.356, 5.68, 12.481], [7.048, 4.171, 8.319], [6.982, 7.177, 12.491], [9.766, 10.467, 8.03], [8.785, 0.629, 10.572], [5.485, 8.026, 10.129], [3.486, 9.566, 9.735], [3.072, 0.617, 9.69], [4.9, 3.502, 9.742], [9.481, 6.543, 11.807], [3.003, 5.303, 5.486], [2.064, 6.485, 7.649], [10.401, 1.716, 13.051], [3.167, 5.181, 19.06], [2.11, 3.366, 9.781], [4.891, 5.746, 13.16], [3.913, 1.186, 6.758], [8.368, 7.637, 11.718], [6.472, 3.963, 9.862], [4.609, 9.676, 12.176], [1.814, 5.705, 12.349], [9.46, 9.825, 6.54], [6.441, 5.221, 10.889], [7.665, 1.368, 8.372], [1.809, 9.397, 6.281], [8.047, 7.954, 10.135], [6.841, 5.403, 7.263], [6.835, 9.361, 8.29], [8.71, 9.024, 12.539], [0.922, 2.341, 10.192], [6.793, 7.977, 9.146], [0.389, 10.054, 5.756], [3.007, 0.001, 6.049], [4.849, 0.791, 12.163], [3.948, 2.685, 6.04], [3.468, 4.195, 9.369], [1.074, 7.456, 8.484], [0.328, 6.162, 5.719], [9.141, 1.09, 9.046], [9.542, 6.713, 6.597], [4.404, 1.585, 13.506], [3.537, 4.511, 7.813], [3.997, 1.308, 10.857], [7.422, 2.896, 10.632], [0.879, 6.254, 15.753], [3.166, 1.264, 8.204], [1.465, 8.93, 7.844], [0.574, 2.522, 11.774], [3.27, 7.7, 11.608], [2.218, 7.992, 5.519], [0.12, 0.123, 13.25], [7.844, 1.594, 11.492], [8.254, 5.712, 6.484], [1.515, 0.834, 10.079], [6.946, 0.243, 7.42], [9.596, 9.456, 13.808], [9.838, 8.796, 24.077], [2.834, 2.298, 22.508], [8.083, 4.702, 24.503], [8.087, 0.888, 22.988], [9.832, 2.3, 22.505], [4.585, 0.888, 22.991], [4.803, 4.245, 19.817], [8.037, 0.597, 20.812], [2.835, 7.546, 22.492], [1.086, 9.94, 24.509], [6.176, 9.28, 19.547], [8.089, 9.944, 24.509], [9.836, 5.019, 22.689], [6.337, 8.797, 24.081], [6.335, 10.273, 22.699], [1.088, 6.134, 22.971], [3.452, 2.738, 19.64], [9.411, 2.448, 19.201], [4.583, 9.944, 24.514], [4.68, 0.619, 18.339], [9.841, 7.546, 22.489], [2.837, 3.552, 24.09], [6.336, 3.555, 24.085], [8.084, 2.258, 24.46], [2.888, 0.84, 19.831], [9.834, 3.553, 24.087], [9.838, 10.273, 22.693], [4.675, 6.058, 20.886], [4.754, 9.145, 17.867], [8.095, 4.036, 18.884], [4.588, 2.256, 24.465], [3.077, 9.12, 16.716], [6.45, 7.279, 19.953], [1.086, 0.887, 22.987], [9.721, 0.493, 19.812], [1.126, 6.384, 20.828], [1.086, 7.498, 24.447], [9.765, 7.087, 20.09], [1.086, 4.696, 24.505], [2.155, 5.365, 17.205], [6.362, 2.829, 19.512], [8.139, 7.689, 18.726], [6.336, 5.02, 22.683], [8.089, 7.504, 24.442], [6.331, 2.299, 22.504], [2.838, 5.017, 22.691], [2.953, 7.074, 20.066], [8.087, 6.137, 22.969], [10.468, 9.015, 19.605], [4.588, 4.701, 24.505], [8.047, 6.408, 20.908], [2.836, 8.795, 24.079], [1.067, 0.983, 20.759], [8.234, 8.908, 17.004], [1.082, 2.253, 24.462], [4.671, 7.379, 18.781], [8.792, 9.917, 15.147], [1.48, 3.56, 17.168], [6.338, 7.55, 22.49], [0.44, 2.468, 14.347], [1.561, 0.629, 18.168], [8.729, 7.092, 15.848], [9.671, 5.306, 19.147], [6.369, 5.333, 18.966], [4.59, 7.503, 24.442], [1.722, 7.103, 18.387], [6.2, 0.799, 19.913], [2.836, 10.271, 22.696], [7.979, 3.866, 17.012], [4.582, 0.688, 20.944], [4.587, 6.136, 22.97], [1.484, 9.1, 18.019], [3.121, 7.313, 14.244], [0.964, 3.712, 20.325], [3.696, 5.402, 16.073], [3.454, 3.996, 12.632], [10.014, 4.95, 13.412], [2.934, 1.863, 16.093], [7.249, 4.717, 13.487], [8.683, 0.044, 18.08], [0.096, 8.189, 14.238], [5.933, 3.074, 13.66], [9.647, 1.997, 16.516], [6.276, 8.728, 16.657], [6.411, 5.705, 15.988], [10.448, 8.603, 16.813], [2.936, 9.167, 19.576]]}, "structure_after_r2SCAN": {"cell_angstrom": [10.5, 10.5, 30.0], "elements": "O O Si O Si O Si O O O O Si O Si O O Si O O O O O O Si O O O O Si O O O Si Si Si O O Si O O Si O Si O O Si Si O O Si O Si Si O Si Si O O O O O O O O O O O Si O O Si Si Hf O O Hf O Hf Hf O O O O O O Hf O Hf O O O O O Hf Hf O Hf Hf O O Hf Hf O O Hf Hf Hf O O Hf O Hf O O O O O O Hf Hf O O O Hf O Hf O O O O O O O O O O O O Hf O O O Hf Hf Ba Ba O Ag Ba Ba O O O Ag Ba O Ba O O", "tags": "111000110001001010101111110011110111101001001100010100001011100110110101222222112212222211212222122111211211212111222212121211211121111121121121111111111111111", "positions_angstrom": [[6.5, 0.933, 12.002], [3.347, 5.58, 10.177], [10.361, 7.436, 15.435], [10.055, 2.446, 9.282], [4.059, 4.326, 6.332], [10.076, 6.903, 8.124], [2.32, 6.485, 11.044], [8.846, 1.995, 12.776], [9.13, 8.247, 6.245], [6.52, 6.773, 8.087], [8.006, 0.011, 6.177], [4.287, 8.735, 10.867], [5.602, 4.932, 6.266], [1.937, 6.441, 6.024], [1.293, 7.26, 10.053], [5.473, 0.71, 6.914], [6.38, 5.712, 12.405], [7.048, 4.171, 8.319], [7.016, 7.205, 12.441], [9.766, 10.467, 8.03], [8.778, 0.632, 10.563], [5.499, 8.022, 10.133], [3.508, 9.569, 9.712], [3.092, 0.619, 9.689], [4.906, 3.514, 9.755], [9.473, 6.47, 11.741], [3.003, 5.303, 5.486], [2.064, 6.485, 7.649], [10.497, 1.724, 12.954], [3.233, 5.15, 18.788], [2.117, 3.379, 9.716], [4.915, 5.792, 13.062], [3.913, 1.186, 6.758], [8.408, 7.608, 11.653], [6.481, 3.966, 9.856], [4.636, 9.679, 12.159], [1.816, 5.719, 12.344], [9.46, 9.825, 6.54], [6.476, 5.264, 10.817], [7.665, 1.368, 8.372], [1.809, 9.397, 6.281], [8.077, 7.932, 10.079], [6.841, 5.403, 7.263], [6.835, 9.361, 8.29], [8.801, 9.011, 12.395], [0.947, 2.358, 10.141], [6.793, 7.977, 9.146], [0.389, 10.054, 5.756], [3.007, 0.001, 6.049], [4.88, 0.792, 12.147], [3.948, 2.685, 6.04], [3.482, 4.208, 9.37], [1.074, 7.456, 8.484], [0.328, 6.162, 5.719], [9.141, 1.09, 9.046], [9.542, 6.713, 6.597], [4.402, 1.583, 13.475], [3.537, 4.511, 7.813], [4.044, 1.306, 10.832], [7.418, 2.902, 10.645], [0.922, 6.234, 15.53], [3.166, 1.264, 8.204], [1.465, 8.93, 7.844], [0.61, 2.591, 11.705], [3.265, 7.715, 11.573], [2.218, 7.992, 5.519], [0.223, 0.13, 13.018], [7.873, 1.608, 11.502], [8.254, 5.712, 6.484], [1.537, 0.847, 10.076], [6.946, 0.243, 7.42], [9.719, 9.473, 13.618], [9.924, 8.724, 23.751], [2.921, 2.226, 22.182], [8.17, 4.63, 24.178], [8.173, 0.816, 22.662], [9.919, 2.229, 22.179], [4.672, 0.816, 22.666], [4.892, 4.209, 19.499], [8.105, 0.545, 20.519], [2.921, 7.474, 22.166], [1.173, 9.868, 24.183], [6.242, 9.228, 19.258], [8.176, 9.873, 24.184], [9.923, 4.947, 22.363], [6.423, 8.725, 23.755], [6.421, 10.201, 22.373], [1.174, 6.062, 22.646], [3.549, 2.689, 19.279], [9.46, 2.424, 18.942], [4.669, 9.872, 24.188], [4.805, 0.595, 18.009], [9.928, 7.475, 22.163], [2.923, 3.48, 23.764], [6.422, 3.483, 23.759], [8.17, 2.187, 24.135], [2.972, 0.804, 19.572], [9.921, 3.481, 23.761], [9.924, 10.201, 22.367], [4.771, 6.015, 20.569], [4.834, 9.115, 17.586], [8.188, 4.04, 18.606], [4.674, 2.185, 24.139], [3.145, 9.071, 16.443], [6.526, 7.234, 19.675], [1.173, 0.815, 22.661], [9.795, 0.466, 19.555], [1.208, 6.325, 20.521], [1.172, 7.426, 24.121], [9.862, 7.042, 19.783], [1.173, 4.624, 24.179], [2.16, 5.307, 16.977], [6.45, 2.808, 19.211], [8.204, 7.652, 18.426], [6.423, 4.948, 22.358], [8.175, 7.432, 24.117], [6.418, 2.227, 22.179], [2.924, 4.945, 22.365], [3.034, 7.042, 19.78], [8.173, 6.065, 22.644], [10.54, 8.991, 19.333], [4.674, 4.629, 24.18], [8.136, 6.31, 20.57], [2.922, 8.723, 23.754], [1.15, 0.943, 20.468], [8.291, 8.896, 16.752], [1.168, 2.182, 24.136], [4.759, 7.326, 18.458], [8.921, 9.952, 14.947], [1.434, 3.539, 17.032], [6.424, 7.478, 22.165], [0.613, 2.422, 14.24], [1.641, 0.602, 17.907], [8.791, 7.098, 15.537], [9.788, 5.288, 18.802], [6.435, 5.305, 18.645], [4.676, 7.431, 24.117], [1.792, 7.086, 18.124], [6.297, 0.767, 19.575], [2.922, 10.199, 22.37], [8.055, 3.867, 16.743], [4.691, 0.645, 20.618], [4.673, 6.064, 22.644], [1.562, 9.083, 17.762], [3.167, 7.361, 14.173], [1.05, 3.662, 19.999], [3.689, 5.172, 15.822], [3.416, 4.07, 12.814], [9.997, 4.896, 13.385], [3.076, 1.922, 15.967], [7.252, 4.718, 13.393], [8.708, 0.019, 17.838], [0.239, 8.23, 14.045], [5.926, 3.099, 13.625], [9.705, 1.951, 16.304], [6.338, 8.708, 16.352], [6.418, 5.765, 15.838], [10.499, 8.562, 16.605], [3.042, 9.137, 19.283]]}, "run_times": ["melt and quench of 2 cells with the learned potential PET-MAD, 64 runs (159 atoms): 2,078 to 5,082 s each on 4 vCPUs (AMD EPYC, Intel Xeon).", "r²SCAN relaxation, 126 runs (159 atoms): 127 to 819 s each on 16 vCPUs (AMD EPYC, Intel Xeon).", "HSE06 single point, 4 runs (159 atoms): 568 to 1,014 s each on 16 vCPUs (AMD EPYC, Intel Xeon)."]}